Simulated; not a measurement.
{"formula": "Au6SiBi2", "space_group": "Fm-3m", "property": "band gap", "method": {"name": "HSE06, without phonons or spin–orbit coupling, but for the values that name the coupling", "program": "dft", "known_error": "In our tests HSE06 closed several narrow gaps, of up to 0.3 eV, and an optical one of 0.75 eV. A zero can also be false where the real crystal has a lower symmetry."}, "values": {"band_gap_eV": 0.0, "band_gap_with_spin_orbit_eV": 0.0}, "structure": {"cell": {"a": 9.045}, "sites": [["Au", "24e", 0.272, 0, 0], ["Si", "4a", 0, 0, 0], ["Bi", "8c", 0.25, 0.25, 0.25]], "relaxed_in": "r²SCAN", "starting_structure": "a calculated one from the Alexandria database"}, "ground_state": {"method": "r²SCAN", "program": "dft", "energy_above_hull_meV_per_atom": 104, "band_gap_eV": 0.0, "band_gap_with_spin_orbit_eV": 0.0, "magnetic_order": "none"}, "notes_on_the_results": {"notes": ["When HSE06 is made self-consistent with spin–orbit coupling, there is still no gap."]}, "run_times": {"this_property": ["HSE06 single point with band energies (9 atoms, 5×5×5 k-mesh, bands at 8 k-points): 32 s on 16 vCPUs (AMD EPYC).", "r²SCAN+SOC single point with band energies (9 atoms, 6×6×6 k-mesh, with a search for the band edges over many further k-points): 6 s on 16 vCPUs (Intel Xeon).", "HSE06+SOC single point with band energies (9 atoms, 5×5×5 k-mesh, bands at 2 k-points): 2.0 min on 32 vCPUs (AMD EPYC).", "Together these used 74 vCPU-minutes."]}}